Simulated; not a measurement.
{"formula": "Ca2NpS4", "space_group": "Pbam", "property": "effective masses", "method": {"name": "r²SCAN without spin–orbit coupling or phonons, as the bare bands' conductivity masses, averaged over each edge's carriers at 300 K", "program": "The DFT code and BoltzTraP2 26.3.1", "known_error": "We have no test on magnets or on bands as narrow as its electrons', whose masses depend strongly on the functional, and whose real carriers often hop as small polarons."}, "notes": ["A carrier's mass is the harmonic mean over directions.", "The distance to the next band is the least at one k-point, among the states within 0.1 eV of the edge.", "A density-of-states mass is that of one band with both spins which would hold as many carriers.", "The moments are held in their order, which a real crystal may have lost at 300 K. Another order, even of nearly the same energy, can halve or double a heavy mass.", "In reality an actinide's 5f bands are much changed by spin–orbit coupling and by correlation, which are left out, so the figures for any edge that is made of them are only a rough guide.", "Coordinates of k are in the reciprocal axes of the conventional cell.", "The remaining notes are on the crystal's structure and ground state.", "A partly filled 5f shell has several states in r²SCAN, and a calculation can end in one that is up to 0.1 eV per atom above the lowest, with another gap and another ranking of the magnetic orders.", "The ground state's moments on neptunium are the spins alone, without the orbital moments that spin–orbit coupling brings. The real moments on neptunium, and their order, may be quite different, or they may vanish.", "r²SCAN puts the filled 5f levels of neptunium too high and the empty ones too low, so the real gap may be much wider than r²SCAN's.", "r²SCAN can choose the wrong magnetic order, or give one to a crystal that really has none."], "caution": "Some of these results are doubtful; see the notes after them.", "structure": {"cell": {"a": 7.033, "b": 11.957, "c": 4.062}, "sites": [["Ca", "4g", 0.0874, 0.3164, 0], ["Np", "2b", 0, 0, 0.5], ["S", "4g", 0.2476, 0.045, 0], ["S", "4h", 0.13, 0.7912, 0.5]], "relaxed_in": "r²SCAN", "starting_structure": "a calculated one from the Alexandria database"}, "values": {"electron_mass_mₑ": 9.7, "electron_masses_by_direction_mₑ": {"along c": 5.1, "along a": 16, "along b": 20}, "electron_density_of_states_mass_mₑ": 7.1, "effective_density_of_conduction_states_at_300_K_per_cm3": 4.8e+20, "conduction_bottom_at": "zone-boundary point k = (0, 0, 0.5)", "distance_to_the_next_conduction_band_of_its_spin_eV": 0.0, "distance_to_the_conduction_bottom_of_the_other_spin_eV": 0.91, "hole_mass_mₑ": 2.1, "hole_masses_by_direction_mₑ": {"along b": 1.4, "along a": 2.5, "along c": 3.3}, "hole_density_of_states_mass_mₑ": 1.9, "effective_density_of_valence_states_at_300_K_per_cm3": 6.7e+19, "valence_top_at": "zone-boundary point k = (0, 0, 0.5)", "distance_to_the_next_valence_band_of_its_spin_eV": 0.14, "distance_to_the_valence_top_of_the_other_spin_eV": 0.86}, "ground_state": {"method": "r²SCAN", "program": "dft", "energy_above_hull_meV_per_atom": 53, "magnetic_order": "ferromagnetic", "kind_of_order_is_decided_in_this_method": false}, "notes_on_the_results": {"notes": ["HSE06 puts the valence top at zone-boundary point k = (0.5, 0.5, 0.5), so the holes' masses may differ from these.", "The gap of these bands, 0.79 eV, is well under HSE06's, 2.45, so their edges may be other states than the real ones, or have other shapes.", "The remaining notes are on the crystal's structure and ground state.", "The magnetic order is undecided, since the lowest states are too close to rank with confidence.", "The gap depends on the order: in r²SCAN and on the same k-points, another state, with opposed spins and no net moment, has a gap that is 0.12 eV wider."]}, "run_times": {"this_property": ["r²SCAN single point with band energies, 6 runs (14 atoms, 112 k-points, spin-polarised): from 42 s (bands at 36 k-points) to 2.8 min (bands at 320 k-points) on 16 vCPUs (Intel Xeon), summing to 9.5 min.", "BoltzTraP2, band interpolation and Boltzmann transport (14 atoms, 10 bands, 586 irreducible k-points): 26 s on 4 vCPUs (AMD EPYC).", "Together these used 2.6 vCPU-hours."]}}